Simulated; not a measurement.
{"material": "Fm-3m Au(111) on I4/mcm Co₂B(101)", "family": "joints between two conductors", "design": {"substrate": "Co2B", "film": "Au", "fit": 1}, "method": "One abrupt interface between two stoichiometric slabs in vacuum, at 0 K, with the film strained to the substrate. Indices are on the axes of each space group's standard setting. Each crystal was relaxed beforehand in r²SCAN+rVV10 in VASP. The learned potential PET-MAD ranked its faces and endings, and with D3 chose the arrangement, and but for magnetic metals and some other magnets set the film's thinning and inner displacements and each slab's far face, which DFT holds as they are. r²SCAN+rVV10 in our DFT code (PAW, 480 eV, dipole correction) relaxed up to 6 Å on each side of the interface, and the same atoms of each slab alone, for up to three pairs of endings. The values are those of the pair with the highest work of separation less the cost of its two cuts, which is the potential's.", "check_against_measurements": {"summary": "The works were compared with published values for 30 pairs. The 6 pairs of solid elements, whose values rest on estimated surface energies, were 0.27 J/m² off (root mean square), but the 24 of a metal on a carbide, nitride or boride, mostly measured as liquid drops and then raised by 28% (the median by which the solid metals' calculated surface energies exceed their liquids' measured surface tensions), were 1.3 J/m² too high on average, and their differences hardly beat predicting none (1.15 against 1.26 J/m²). The work functions of 41 faces, nearly all of elements, were 0.31 eV off, and 0.11 eV too low on average. Works between other compounds, and the distance, are unchecked. About a fifth of the library was added after this comparison: most of its magnets, ordered alloys and semimetals, every crystal of over 24 atoms, and those with Pr, Nd or a noble gas.", "properties": {"work of separation": {"bar": "missed, with an error in a change of 1.18 J/m², against a bar of 0.45 and 1.44 for predicting no change", "least_change_taken_as_resolved": "1.45 J/m²"}, "contact potential": {"bar": "missed, with an error in a change of 0.41 eV, against a bar of 0.30 and 0.82 for predicting no change", "least_change_taken_as_resolved": "0.45 eV"}}}, "warnings": ["Nothing tests whether the two crystals would react, or whether this interface could be grown. Other faces, endings or oxygen contents can give very different values."], "substrate": {"formula": "Co2B", "space_group": "I4/mcm", "lattice_lengths_A": [4.914, 4.914, 4.244], "face": "(101)", "cells_in_the_ending": 1, "outer_planes_before_relaxing": "CoB, Co at 0.5 Å, CoB at 1.7 Å, Co at 2.1 Å", "bare_work_function_eV": 4.51}, "film": {"formula": "Au", "space_group": "Fm-3m", "lattice_lengths_A": [4.112, 4.112, 4.112], "face": "(111)", "cells_in_the_ending": 1, "outer_planes_before_relaxing": "Au, Au at 2.4 Å", "note": "The lattice lengths are the unstrained crystal's, and the bare levels the strained film's.", "bare_work_function_eV": 5.43}, "fit": "7 cells of Au(111) on 3 of Co₂B(101), with [1-21] along [010], in 47.9 Å² and 98 atoms; the film is strained by −2.4% and −4.3% in the plane and +4.4% along its normal", "values": {"work_of_separation_J_per_m2": 2.81, "shortest_distance_across_A": 2.27, "contact_potential_eV": 0.92}, "standard_errors": {}, "definitions": {"work_of_separation_J_per_m2": "The energy to part the interface into two relaxed slabs, with the film still strained.", "shortest_distance_across_A": "The shortest distance between an atom of the substrate and one of the film.", "contact_potential_eV": "The film's work function less the substrate's, on the bare faces that join."}, "search": ["the learned potential PET-MAD, with D3's dispersion, relaxed 32 placings, and has a work of separation of 2.78 J/m² for this one", "Co₂B ends, before relaxing and in one cell of its face, in CoB, Co at 0.5 Å, CoB at 1.7 Å, Co at 2.1 Å", "the potential has no spin, and was given Ni in place of Co", "in the search, ferromagnetic Co₂B kept its bulk's structure throughout"], "other_endings": [], "bonding": "shortest distance across 2.27 Å (Au–B, the film's atom first); contacts within 1.17 times their covalent radii and 0.7 Å of both atoms' shortest: Au–B 4.2 per nm² at 2.27–2.29 Å, Au–Co 29.3 per nm² at 2.56–2.92 Å", "structure": {"cell_A": [[-2.965, 3.918, 0.0], [-6.283, -7.836, 0.0], [0.0, 0.0, 35.84]], "symbols": "Co B Co Co B Co Co B Co Co B Co Co B Co Co B Co Co B Co Co B Co Co B Co Co B Co Co B Co Co B Co Co B Co Co B Co Co B Co Co B Co Co B Co Co B Co Co B Co Co B Co Co B Co Au Au Au Au Au Au Au Au Au Au Au Au Au Au Au Au Au Au Au Au Au Au Au Au Au Au Au Au Au Au Au Au Au Au Au", "substrate_atoms": 63, "positions_from_the_learned_potential_A": [[-3.1, -0.3, 6.83], [-3.17, -2.4, 7.09], [-4.1, 2.02, 7.35], [-5.2, 0.18, 8.43], [-4.27, -3.23, 8.69], [-3.24, -1.41, 8.96], [-4.2, 1.94, 10.04], [-0.2, -0.15, 10.3], [-3.34, -3.57, 10.56], [-3.34, -1.49, 11.64], [-1.31, -0.99, 11.9], [-4.34, 0.83, 12.17], [-3.45, -3.65, 13.25], [-2.41, -1.83, 13.51], [-3.34, 2.59, 13.77], [-4.45, 0.75, 14.85], [-3.52, -2.66, 15.12], [-2.48, -0.84, 15.38], [-3.45, 2.51, 16.46], [-4.62, -3.5, 16.72], [-2.59, -3.0, 16.98], [-8.27, -4.22, 6.83], [-2.06, 1.52, 7.09], [-6.31, -5.81, 7.35], [-1.13, 0.18, 8.43], [-3.17, 0.68, 8.69], [-2.13, 2.51, 8.96], [-6.41, -5.89, 10.04], [-5.38, -4.07, 10.3], [-2.24, 0.35, 10.56], [-2.24, 2.43, 11.64], [-6.48, -4.91, 11.9], [-6.55, -7.0, 12.17], [-2.34, 0.27, 13.25], [-7.59, -5.74, 13.51], [-5.55, -5.24, 13.77], [-6.66, -7.08, 14.85], [-2.41, 1.26, 15.12], [-7.66, -4.76, 15.38], [-5.66, -5.32, 16.46], [-3.52, 0.42, 16.72], [-1.48, 0.92, 16.98], [-4.2, -4.22, 6.83], [-7.24, -2.4, 7.09], [-5.2, -1.89, 7.35], [-6.31, -3.74, 8.43], [-8.34, -3.23, 8.69], [-4.34, -5.33, 8.96], [-5.31, -1.97, 10.04], [-4.27, -0.15, 10.3], [-7.41, -3.57, 10.56], [-4.45, -5.41, 11.64], [-5.38, -0.99, 11.9], [-5.45, -3.08, 12.17], [-7.52, -3.65, 13.25], [-6.48, -1.83, 13.51], [-4.45, -1.32, 13.77], [-5.55, -3.17, 14.85], [-7.59, -2.66, 15.12], [-6.55, -0.84, 15.38], [-4.55, -1.4, 16.46], [-8.7, -3.5, 16.72], [-6.66, -3.0, 16.98], [-4.13, 1.43, 29.01], [-2.15, -1.19, 26.46], [-2.76, -2.68, 23.97], [-4.12, 1.43, 21.53], [-2.14, -1.11, 18.68], [-3.38, -4.17, 29.01], [-4.37, -2.87, 26.46], [-4.98, -4.36, 23.97], [-3.37, -4.16, 21.52], [-4.41, -2.86, 18.86], [-3.75, -1.37, 29.01], [-4.74, -0.07, 26.46], [-5.35, -1.56, 23.97], [-3.72, -1.39, 21.44], [-4.72, -0.08, 19.12], [-5.6, -5.85, 29.01], [-6.59, -4.55, 26.46], [-7.2, -6.04, 23.97], [-5.6, -5.86, 21.51], [-6.56, -4.66, 18.98], [-5.97, -3.05, 29.01], [-6.96, -1.75, 26.46], [-7.57, -3.24, 23.97], [-5.94, -3.06, 21.47], [-6.94, -1.69, 19.12], [-1.53, 0.31, 29.01], [-2.52, 1.61, 26.46], [-3.13, 0.11, 23.97], [-1.52, 0.29, 21.41], [-2.59, 1.64, 19.12], [-8.19, -4.73, 29.01], [-6.21, -7.35, 26.46], [-3.51, 2.91, 23.97], [-8.18, -4.72, 21.5], [-6.09, -7.37, 18.92]], "relaxed_positions_A": [[-3.1, -0.3, 6.83], [-3.17, -2.4, 7.09], [-4.1, 2.02, 7.35], [-5.2, 0.18, 8.43], [-4.27, -3.23, 8.69], [-3.24, -1.41, 8.96], [-4.2, 1.94, 10.04], [-0.2, -0.15, 10.3], [-3.34, -3.57, 10.56], [-3.34, -1.49, 11.64], [-1.31, -0.99, 11.9], [-4.34, 0.83, 12.17], [-3.45, -3.65, 13.25], [-2.41, -1.82, 13.49], [-3.34, 2.6, 13.77], [-4.45, 0.75, 14.83], [-3.56, -2.67, 15.15], [-2.48, -0.86, 15.37], [-3.45, 2.54, 16.52], [-4.57, -3.47, 16.63], [-2.55, -2.99, 16.9], [-8.27, -4.22, 6.83], [-2.06, 1.52, 7.09], [-6.31, -5.81, 7.35], [-1.13, 0.18, 8.43], [-3.17, 0.68, 8.69], [-2.13, 2.51, 8.96], [-6.41, -5.89, 10.04], [-5.38, -4.07, 10.3], [-2.24, 0.35, 10.56], [-2.24, 2.43, 11.64], [-6.48, -4.91, 11.9], [-6.55, -7.0, 12.17], [-2.34, 0.27, 13.25], [-7.58, -5.74, 13.5], [-5.55, -5.25, 13.78], [-6.66, -7.09, 14.86], [-2.44, 1.26, 15.14], [-7.65, -4.78, 15.38], [-5.65, -5.3, 16.54], [-3.5, 0.44, 16.63], [-1.52, 0.92, 16.93], [-4.2, -4.22, 6.83], [-7.24, -2.4, 7.09], [-5.2, -1.89, 7.35], [-6.31, -3.74, 8.43], [-8.34, -3.23, 8.69], [-4.34, -5.33, 8.96], [-5.31, -1.97, 10.04], [-4.27, -0.15, 10.3], [-7.41, -3.57, 10.56], [-4.45, -5.41, 11.64], [-5.38, -0.99, 11.9], [-5.45, -3.08, 12.17], [-7.52, -3.65, 13.25], [-6.48, -1.83, 13.5], [-4.45, -1.33, 13.77], [-5.56, -3.17, 14.85], [-7.62, -2.67, 15.18], [-6.56, -0.86, 15.38], [-4.55, -1.36, 16.51], [-8.65, -3.48, 16.63], [-6.64, -3.02, 16.95], [-4.1, 1.43, 29.02], [-2.13, -1.18, 26.46], [-2.74, -2.68, 23.98], [-4.11, 1.42, 21.54], [-2.17, -1.11, 18.69], [-3.36, -4.16, 29.02], [-4.35, -2.86, 26.46], [-4.96, -4.36, 23.98], [-3.37, -4.17, 21.53], [-4.41, -2.87, 18.83], [-3.73, -1.36, 29.02], [-4.72, -0.06, 26.46], [-5.33, -1.56, 23.98], [-3.72, -1.39, 21.43], [-4.74, -0.07, 19.12], [-5.58, -5.84, 29.02], [-6.56, -4.54, 26.46], [-7.17, -6.04, 23.98], [-5.6, -5.87, 21.53], [-6.57, -4.63, 19.04], [-5.95, -3.04, 29.02], [-6.94, -1.74, 26.46], [-7.55, -3.24, 23.98], [-5.94, -3.06, 21.49], [-6.95, -1.71, 19.13], [-1.51, 0.32, 29.02], [-2.5, 1.62, 26.46], [-3.11, 0.12, 23.98], [-1.52, 0.28, 21.41], [-2.58, 1.65, 19.14], [-8.17, -4.72, 29.02], [-6.19, -7.34, 26.46], [-3.48, 2.92, 23.98], [-8.18, -4.72, 21.52], [-6.11, -7.36, 18.86]], "largest_force_eV_per_A": 0.064}, "run_times": ["structure search with the learned potential PET-MAD and D3 (98 atoms): 123 s on 16 vCPUs (AMD EPYC).", "r²SCAN+rVV10 relaxation of a slab in our DFT code, 3 runs (35 to 98 atoms): 28 to 2,338 s each on 16 vCPUs (AMD EPYC, Intel Xeon).", "r²SCAN+rVV10 single point of a slab in our DFT code (98 atoms): 522 s on 60 vCPUs (AMD EPYC).", "r²SCAN+rVV10 single point of a slab in our DFT code, 2 runs (35 to 63 atoms): 65 to 279 s each on 16 vCPUs (Intel Xeon)."]}